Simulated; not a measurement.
{"formula": "La3ScO6", "space_group": "R-3", "property": "electronic permittivity and Born charges", "method": {"name": "HSE06 perturbation theory, with the ions held, on the structure from r²SCAN", "program": "dft", "known_error": "In our tests of HSE06 on 19 crystals without moments, the electronic permittivity was typically 2% from the measured one, and at worst 35% too low."}, "notes": ["The indices and the reflectance, at normal incidence, hold well below the gap and above the vibrations, and the polarisability is by Clausius and Mossotti's relation. A single permittivity is a mean over directions, and the single index and the reflectance follow from the mean electronic permittivity. The principal indices are listed lowest first, and the birefringence is their spread.", "Tensors have x along a and y in the plane of a and b, and a Born tensor is that of the atom at its site's listed position, with a row for each direction of the field. An element's sites are numbered in the structure's order.", "The structure's stability wasn't tested in HSE06.", "The remaining notes are on the crystal's structure and ground state.", "The gap in r²SCAN is typically 20 to 30% too narrow, by our tests."], "caution": "The crystal's structure or ground state is in some doubt; see the notes after the results.", "values": {"electronic_permittivity": 3.82, "refractive_index": 1.95, "principal_refractive_indices": [1.932, 1.964, 1.964], "birefringence": 0.032, "reflectance_below_the_gap": 0.104, "electronic_polarisability_Å3_per_formula_unit": 19.1, "electronic_permittivity_tensor": [[3.86, 0, 0], [0, 3.86, 0], [0, 0, 3.73]], "born_charges_e": [{"site": "La", "mean": 3.94, "tensor": [[4.14, 0.08, 0.07], [0.1, 3.88, 0.13], [0.07, -0.04, 3.79]]}, {"site": "Sc1", "mean": 3.78, "tensor": [[3.51, -0.02, 0], [0.02, 3.51, 0], [0, 0, 4.31]]}, {"site": "Sc2", "mean": 3.8, "tensor": [[4.26, 0.15, 0], [-0.15, 4.26, 0], [0, 0, 2.9]]}, {"site": "O1", "mean": -2.62, "tensor": [[-2.85, 0.08, -0.17], [0.08, -2.98, 0.38], [-0.18, 0.37, -2.04]]}, {"site": "O2", "mean": -2.58, "tensor": [[-2.29, -0.03, -0.05], [0, -2.49, 0.33], [0, 0.35, -2.95]]}]}, "structure": {"cell": {"a": 10.007, "c": 11.429}, "sites": [["La", "18f", 0.0406, 0.2668, 0.2045], ["Sc", "3a", 0, 0, 0], ["Sc", "3b", 0, 0, 0.5], ["O", "18f", 0.0272, 0.1815, 0.8865], ["O", "18f", 0.0308, 0.2025, 0.4056]], "relaxed_in": "r²SCAN", "starting_structure": "a calculated one from the Materials Project"}, "ground_state": {"method": "r²SCAN", "program": "dft", "energy_above_hull_meV_per_atom": 44, "magnetic_order": "none"}, "notes_on_the_results": {"notes": ["The remaining notes are on the crystal's structure and ground state.", "Learned potentials relaxed some other structures of this formula and put them higher, and DFT didn't calculate them, so one may still be lower."]}, "run_times": {"this_property": ["HSE06 single point (20 atoms, 3×3×3 k-mesh): 16 s on 16 vCPUs (AMD EPYC).", "HSE06 DFPT permittivity and Born charges with their ground state (20 atoms, 3×3×3 k-mesh): 5.5 min on 32 vCPUs (AMD EPYC).", "Together these used 3.0 vCPU-hours."]}}